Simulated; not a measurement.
{"formula": "HfNi3Pt4", "space_group": "I4/mmm", "property": "orbital make-up of the electronic states", "method": {"name": "r²SCAN, with Löwdin's projections of the states", "program": "our DFT code", "known_error": "In our tests on 61 crystals, our DFT code and VASP agreed within 0.05 eV on a centre and 1 point on a share nine times in ten, but another choice of orbitals often changes a share by 10 to 60% of itself, and typically moves a centre by 0.1 eV, or by 0.3 for an early metal's d and 0.7 for a metal's p."}, "notes": ["Our DFT code projects the states on free atoms' orbitals, made orthogonal by Löwdin's method, and our own script averages over energy, so counts and shares are approximate.", "A shell's centre is the mean energy of the middle 80% of its filled states, over all its element's atoms, and its marks are the means around their 10% and 90% points. Its count includes its share of the bonds, so a formally empty shell has one too.", "Energies are from the Fermi level, and states are counted down to −12 eV, or −17 for Hf 5d. A shell may have gaps between its marks, so its centre is a mean and needn't be a level. Weight in a distant band can pull a mark far out, and the centre too.", "Densities of states are of both spins, and are converged to about 5%, except beside narrow peaks and in dips. Those at the Fermi level are averaged over about 0.1 eV, so beside a steep edge they take in its tail.", "The rest of the states lies in shells that aren't named, such as most elements' outer s, or in no orbital, as between the atoms. Most metals' empty p shells aren't projected on, so their neighbours' counts and shares take in part of that weight.", "These states are calculated without spin–orbit coupling, which would split Hf 5d and Pt 5d.", "The remaining notes are on the crystal's structure and ground state.", "r²SCAN can give a metal moments that are too large, or that the real one lacks, and can choose the wrong order."], "caution": "The crystal's structure or ground state is in some doubt; see the notes after the results.", "structure": {"cell": {"a": 3.9, "c": 14.869}, "sites": [["Hf", "2a", 0, 0, 0], ["Ni", "2b", 0, 0, 0.5], ["Ni", "4e", 0, 0, 0.2531], ["Pt", "8g", 0, 0.5, 0.1305]], "relaxed_in": "r²SCAN", "starting_structure": "a calculated one from the Alexandria database"}, "values": {"filled_shells": {"Hf 5d": {"electrons_per_atom": 3.0, "centre_eV": -3.75, "lower_mark_eV": -6.2, "upper_mark_eV": -1.1}, "Ni 3d": {"electrons_per_atom": 8.8, "centre_eV": -1.94, "lower_mark_eV": -4.2, "upper_mark_eV": -0.6}, "Pt 5d": {"electrons_per_atom": 9.0, "centre_eV": -3.83, "lower_mark_eV": -5.9, "upper_mark_eV": -1.3}}, "states_at_the_fermi_level_per_eV_per_atom": 0.93, "mean_states_per_eV_per_atom_in_ranges_from_the_fermi_level": {"−1.5 to 0 eV": 1.31, "−0.3 to 0 eV": 0.86, "0 to 0.3 eV": 0.95, "0 to 1.5 eV": 0.48}, "shares_at_the_fermi_level_percent": {"Ni 3d": 58, "Pt 5d": 29, "Hf 5d": 4, "the rest": 9}, "states_at_the_fermi_level_per_eV_per_atom_of_its_element": {"Hf 5d": 0.33, "Ni 3d": 1.43, "Pt 5d": 0.54}}, "ground_state": {"method": "r²SCAN", "program": "our DFT code", "energy_above_hull_meV_per_atom": 94, "magnetic_order": "ferromagnetic", "kind_of_order_is_decided_in_this_method": false}, "notes_on_the_results": {"notes": ["Within 1.5 eV of the Fermi level the density of states, per eV and atom and averaged over about 0.1 eV, is highest (2.30) at the lower end of that range. Within 1.5 eV of the Fermi level it is lowest (0.17) at the upper end of that range.", "The remaining notes are on the crystal's structure and ground state.", "The magnetic order is undecided, since the lowest states are too close to rank with confidence."]}, "run_times": {"this_property": ["Our DFT code, r²SCAN single point with density of states (8 atoms, 10×10×10 k-mesh, 17×17×17 k-mesh for the density of states, spin-polarised): 91 s on 16 vCPUs (Intel Xeon)."]}}